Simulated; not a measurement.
{"formula": "C2H6AlBr3Te", "space_group": "Pbcm", "property": "Bader charges", "method": {"name": "r²SCAN+rVV10, with Bader's analysis of the density", "program": "our DFT code", "known_error": "In our tests on over 100 crystals, our DFT code's and VASP's mean charges of an element differed by 0.01 e in the median, and by about 0.3 e at most, in perchlorates, where our DFT code's match a calculation with all the electrons."}, "notes": ["A Bader charge is not an oxidation state: in a salt it's usually smaller, and in an alloy it also counts how the atoms share the space.", "Our own script averages the atoms' charges, and gives any maximum of the density on a bond between two like atoms of a non-metal or metalloid to those atoms.", "The values leave out spin–orbit coupling.", "The remaining notes are on the crystal's structure and ground state.", "In a crystal of molecules, the gap in r²SCAN+rVV10 was typically 35 to 45% narrower than by G₀W₀ in our tests."], "structure": {"cell": {"a": 6.525, "b": 13.326, "c": 10.545}, "sites": [["Al", "4d", 0.0405, 0.0536, 0.25], ["C", "8e", 0.3461, 0.6464, 0.6046], ["H", "8e", 0.2685, 0.6434, 0.5135], ["H", "8e", 0.4311, 0.7161, 0.6161], ["H", "8e", 0.4442, 0.5813, 0.6173], ["Te", "4d", 0.1181, 0.8547, 0.25], ["Br", "4d", 0.3097, 0.5721, 0.25], ["Br", "8e", 0.1822, 0.1179, 0.0677]], "relaxed_in": "r²SCAN+rVV10", "starting_structure": "a measured one from the Crystallography Open Database"}, "values": {"mean_charges_e": {"Al": 2.28, "C": -0.37, "H": 0.08, "Te": 0.34, "Br": -0.79}, "mean_basin_volumes_Å3": {"Al": 5.9, "C": 12.2, "H": 6.3, "Te": 34.9, "Br": 40.6}}, "ground_state": {"method": "r²SCAN+rVV10", "program": "our DFT code", "energy_above_hull_meV_per_atom": 56, "magnetic_order": "none"}, "run_times": {"this_property": ["Our DFT code, r²SCAN+rVV10 single point with Bader charges (52 atoms, 54 k-points): 40 s on 16 vCPUs (Intel Xeon)."]}}